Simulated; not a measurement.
{"formula": "C26H10F2N4S2", "space_group": "P-1", "property": "band gap", "method": {"name": "HSE06, without phonons or spin–orbit coupling, but for the values that name the coupling", "program": "dft", "known_error": ""}, "notes": ["Coordinates of k are in the reciprocal axes of the conventional cell."], "values": {"band_gap_eV": 0.89, "gap_type": "indirect", "valence_top_at": "Γ", "conduction_bottom_at": "zone-boundary point k = (0, 0.5, 0.5)", "least_direct_gap_eV": 0.93, "least_direct_gap_at": "Γ", "band_gap_with_spin_orbit_eV": 0.89}, "structure": {"cell": {"a": 6.921, "b": 7.755, "c": 9.042, "alpha": 80.58, "beta": 89.48, "gamma": 86.77}, "sites": [["C", "2i", 0.0047, 0.4483, 0.3568], ["C", "2i", 0.0482, 0.6631, 0.5204], ["C", "2i", 0.0567, 0.6202, 0.3718], ["C", "2i", 0.1137, 0.7386, 0.2483], ["C", "2i", 0.13, 0.6905, 0.1039], ["C", "2i", 0.1612, 0.913, 0.2524], ["C", "2i", 0.3065, 0.0301, 0.7415], ["C", "2i", 0.3174, 0.1003, 0.8744], ["C", "2i", 0.3531, 0.1273, 0.6054], ["C", "2i", 0.3741, 0.269, 0.8745], ["C", "2i", 0.416, 0.2967, 0.6021], ["C", "2i", 0.4241, 0.3669, 0.7379], ["C", "2i", 0.4749, 0.4214, 0.4799], ["H", "2i", 0.0051, 0.4065, 0.248], ["H", "2i", 0.2584, 0.8989, 0.7473], ["H", "2i", 0.2797, 0.0221, 0.9798], ["H", "2i", 0.3409, 0.0758, 0.5015], ["H", "2i", 0.3779, 0.3223, 0.9779], ["N", "2i", 0.1488, 0.6558, 0.9845], ["N", "2i", 0.2016, 0.0573, 0.2448], ["S", "2i", 0.5003, 0.4192, 0.2894], ["F", "2i", 0.0985, 0.8226, 0.5358]], "relaxed_in": "r²SCAN+rVV10", "starting_structure": "a measured one from the Crystallography Open Database"}, "ground_state": {"method": "r²SCAN+rVV10", "program": "dft", "energy_above_hull_meV_per_atom": 371, "band_gap_eV": 0.51, "magnetic_order": "none"}, "notes_on_the_results": {"notes": ["Spin–orbit coupling doesn't change the gap in r²SCAN on this structure, and so is taken not to change HSE06's.", "The remaining notes are on the crystal's structure and ground state.", "Its volume ends 7% smaller than in the measured structure from which it began. The calculation leaves out thermal and zero-point expansion."]}, "run_times": {"this_property": ["HSE06 single point with band energies (44 atoms, 36 k-points, bands at 6 k-points): 35 s on 32 vCPUs (AMD EPYC).", "r²SCAN single point, 2 runs (44 atoms): 6 s (24 k-points) and 31 s (90 k-points) on 16 vCPUs.", "r²SCAN single point with band energies, 3 runs (44 atoms, 48 k-points): from 16 s (bands at 15 k-points) to 24 s (bands at 155 k-points) on 16 vCPUs, summing to 63 s.", "r²SCAN+SOC single point with band energies (44 atoms, 36 k-points, with a search for the band edges over many further k-points): 29 s on 16 vCPUs (AMD EPYC).", "Together these used 53 vCPU-minutes.", "Of these, the runs added for a study of the band edges with spin–orbit coupling (methods run: r²SCAN, r²SCAN+SOC) used 34 vCPU-minutes.", "A calculation may also rest on runs that weren't added for it."]}}